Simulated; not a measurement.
{"formula": "Rb4NpPu3Te8", "space_group": "R-3m", "property": "refractive index and optical absorption", "method": {"name": "r²SCAN+rVV10 by independent particles, moved to HSE06's gap, without excitons, local fields, phonons or spin–orbit coupling", "program": "dft", "known_error": "We have no test on magnets, and in our tests on 54 other crystals with direct gaps over 1.2 eV, it missed the refractive index measured below the gap by 3% on average."}, "notes": ["Spin–orbit coupling, which is left out, splits a partly filled f shell, and may change the gap and this spectrum markedly.", "The onsets share the error of HSE06's gap. We have no test on such magnets, and in our tests on four magnetic dioxides of actinides HSE06 missed the measured gap by 0.3 eV on average.", "Coordinates of k are in the reciprocal axes of the conventional cell.", "The remaining notes are on the crystal's structure and ground state.", "A partly filled 5f shell has several states in r²SCAN, and a calculation can end in one that is up to 0.1 eV per atom above the lowest, with another gap and another ranking of the magnetic orders.", "The ground state's moments on neptunium and plutonium are the spins alone, without the orbital moments that spin–orbit coupling brings. The real moments on neptunium and plutonium, and their order, may be quite different, or they may vanish.", "Spin–orbit coupling, which is left out, splits the 5f bands of neptunium and plutonium, and may change the band gap markedly.", "With moments on an open 5f shell, the gap in r²SCAN+rVV10 was typically one to two thirds of HSE06's in our tests, both without spin–orbit coupling, which may narrow them.", "r²SCAN+rVV10 can choose the wrong magnetic order, or give one to a crystal that really has none."], "caution": "The crystal's structure or ground state is in some doubt; see the notes after the results.", "values": {"refractive_index_at_long_wavelengths": 2.45, "electronic_permittivity": 6.0, "refractive_index_at_589_nm": 2.92, "refractive_index_at_589_nm_by_polarisation": {"across c": 3.19, "along c": 2.38}, "birefringence_at_long_wavelengths": 0.284, "birefringence_at_589_nm": 0.812, "abbe_number": null, "onset_of_direct_absorption_at_1_per_μm_eV": 1.86, "onset_above_band_gap_eV": 0.05, "onset_of_direct_absorption_at_10_per_μm_eV": 2.13, "direct_absorption_at_589_nm_per_μm": 7.9, "efficiency_of_an_ideal_solar_cell_0.5_μm_thick_by_direct_absorption_percent": 25.2}, "structure": {"cell": {"a": 9.226, "c": 25.13}, "sites": [["Rb", "3a", 0, 0, 0], ["Rb", "9e", 0.5, 0, 0], ["Np", "3b", 0, 0, 0.5], ["Pu", "9d", 0.5, 0, 0.5], ["Te", "6c", 0, 0, 0.2344], ["Te", "18h", 0.1663, 0.8337, 0.5683]], "relaxed_in": "r²SCAN+rVV10", "starting_structure": "a calculated one from the Alexandria database"}, "ground_state": {"method": "r²SCAN+rVV10", "program": "dft", "energy_above_hull_meV_per_atom": 0, "magnetic_order": "ferromagnetic", "kind_of_order_is_decided_in_this_method": false}, "notes_on_the_results": {"notes": ["Every transition is moved up by 1.11 eV, which makes the least direct gap 1.81 eV, as in HSE06. That is also its band gap. The calculated cell is nearly 4 copies of a smaller one, whose bands it folds together, so the least direct gap here may be an indirect gap of that smaller cell.", "The transition across r²SCAN+rVV10's least direct gap, at the zone-boundary point k = (0, 0, 1.5) in this cell's folded zone, is forbidden or nearly so: its Kane energy 2|p|²/m is under 0.01 eV. The first transition at that point whose mean Kane energy is 1 eV or more lies 0.91 eV higher.", "Some polarisation reaches 1 per μm at 1.86 eV, and at 1.99 eV all of them do, a spread of 0.14 eV. By axis, it is first reached at 1.86 eV across c and 1.99 eV along c.", "Up to 9 eV, the mean ε₂, smoothed by 0.1 eV, has peaks of 2.7 at 2.2 eV, 6.9 at 5.0 eV and 7.5 at 7.6 eV.", "Light of 589 nm lies above the direct gap, so the index there is the real part of a complex one, which we haven't tested and which can change fast with the wavelength. The mean index doesn't rise from 656 nm to 486, where it is 3.02 and 2.55, so it has no Abbe number.", "The mean indices, the absorption, its onsets and the efficiency are from n and k averaged over the three principal polarisations, whose permittivities are the eigenvalues of the complex tensor. The electronic permittivity is the mean of those eigenvalues in the static limit, and so needn't be the mean index squared. At 589 nm the three polarisations have indices of 2.38, 3.19 and 3.19, and coefficients 4πk/λ of 1.5, 11 and 11 per μm. Where the polarisations differ much, a real film or powder can be far from their mean, depending on its grains' size and orientation.", "Sunlight (AM1.5G) offers 19.4 mA/cm² above the band gap of 1.81 eV, of which a film 500 nm thick on a mirror, with no reflection at its front, absorbs 18.1. With only the radiative loss of a perfect absorber with that gap, a film's efficiency would be 25.2%. That is as uncertain as the absorption near the edge.", "The shift exceeds the gap that it corrects, so the strength of the absorption near the edge is uncertain. Where that absorption is strong, the index is uncertain too, even at long wavelengths. A first run for the spectrum, which isn't listed, settled in another electronic state. It was repeated from the ground state's saved density, and its time includes finding that density again. That density is from an SCF without the optical output, with a smearing of 0.05 eV, starting moments of up to 5.00 μB (the ground state's reach 5.00) and the setting mixing: {negative_modes: turned}. The listed iterations are the optical run's alone. The same happened to the run for the transitions at the least direct gap. In a magnet one shift for all transitions is crude, and those within an ion's own shell, which colour many such crystals, are missing. With Np and Pu, spin–orbit coupling could lower the edge by anything from almost nothing to about 1.2 eV, and no value from this spectrum is corrected for that. If p, d or f levels of Np, Pu and Te form a band edge, spin–orbit coupling mixes them, which can brighten a weak or forbidden transition, though not one that parity forbids, and can shrink the spread between polarisations. r²SCAN+rVV10 misplaces the f levels of Np and Pu, so the transitions from or to them are unreliable.", "The remaining notes are on the crystal's structure and ground state.", "The magnetic order is undecided, since the lowest states are too close to rank with confidence.", "The magnetic order is in doubt, since the runs that ranked the orders may have filled the orbitals differently."]}, "run_times": {"this_property": ["HSE06 single point with band energies (16 atoms, 16 k-points, bands at 4 k-points, spin-polarised): 11 min on 16 vCPUs (Intel Xeon).", "HSE06 single point with band energies (16 atoms, 16 k-points, bands at 4 k-points, spin-polarised): 8.5 min on 32 vCPUs (Intel Xeon).", "PBEsol+U single point, 2 runs (16 atoms, 9 k-points, spin-polarised): 28 s to 1.8 min each on 4 vCPUs (Intel Xeon).", "PBEsol+U search for the lowest filling of the orbitals (16 atoms, 9 k-points, spin-polarised, light settings): 7.1 min on 4 vCPUs (Intel Xeon).", "r²SCAN+rVV10 single point with independent-particle optics, 2 runs (16 atoms, 4×4×4 k-mesh, spin-polarised): 5.8 min (1 k-point for the optics, 76 empty bands) and 90 min (152 empty bands, k·p interpolation between the k-points) on 16 vCPUs (Intel Xeon).", "Together these used 34 vCPU-hours."]}}